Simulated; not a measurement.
{"formula": "LiGe2N3", "space_group": "Cmc2_1", "property": "large polarons", "method": {"name": "r²SCAN, by Fröhlich's model and Feynman's solution of it, from the band masses, the Born charges and the vibrations at Γ", "program": "dft", "known_error": "In our tests on six simple semiconductors and halides, the electrons' coupling lay within 20% of the value that follows from measurements in five (listed by Devreese, arXiv:cond-mat/0004497) and was half of it in CuCl (whose measured phonon we took from memory), and holes, edges of d or f bands and compounds of Pb, Bi or Po weren't tested."}, "notes": ["Masses are in electron masses, at the polar phonons' energy from each band edge, and α is the Fröhlich coupling. The model leaves out short-range forces, which can trap a carrier whatever its α.", "Here k is in the reciprocal vectors of the cell that is given.", "The remaining notes are on the crystal's structure and ground state.", "The gap in r²SCAN is typically 20 to 30% too narrow, by our tests."], "values": {"electron_frohlich_coupling": 0.682, "electron_polaron_binding_meV": 62, "electron_polaron_mass_m_e": 0.37, "hole_frohlich_coupling": 1.85, "hole_polaron_binding_meV": 172, "hole_polaron_mass_m_e": null, "mean_longitudinal_polar_phonon_meV": 91}, "structure": {"cell": {"a": 9.542, "b": 5.514, "c": 5.046}, "sites": [["Li", "4a", 0, 0.158, 0], ["Ge", "8b", 0.1635, 0.3332, 0.4952], ["N", "4a", 0, 0.2016, 0.5971], ["N", "8b", 0.1874, 0.3518, 0.1269]], "relaxed_in": "r²SCAN", "starting_structure": "a calculated one from the Materials Project"}, "ground_state": {"method": "r²SCAN", "program": "dft", "energy_above_hull_meV_per_atom": 0, "magnetic_order": "none"}, "notes_on_the_results": {"notes": ["ε∞ is 4.81 and ε₀ is 9.11, and 1/ε∞ − 1/ε₀, as a mean over directions, is 0.0979. The longitudinal polar modes that screen most lie between 59 and 116 meV.", "Electrons, at Γ: the conductivity mass is 0.33, and α uses ⟨√m⟩² = 0.32. Summed over the polar modes, α is 0.68, and with a mean phonon of 91 meV the length √(ħ/2mω) is 11.5 Å. The polaron is bound by 62.4 meV, and its mass is 0.37.", "Holes, at Γ: the conductivity mass is 2.3, and α uses ⟨√m⟩² = 2.4. Summed over the polar modes, α is 1.85, and with a mean phonon of 91 meV the length √(ħ/2mω) is 4.2 Å. The polaron is bound by 172 meV, and its mass is 3.5. With the band's anisotropy, the coupling adds to the polaron's mass, to first order, as α = 2.16 would in a round band. By direction and band, the masses run from about 1.2 to 6.7 or more, so one mass stands for them only roughly. So heavy a carrier, with so short a length, may really be a small polaron, which this model doesn't describe. Many carriers would lie further from the edge than the band was followed, so the conductivity mass and the polaron's mass are rough. Another valley at a point near k = (0.31, 0, 0.48), 0.07 eV further from the gap, is left out. By another interpolation of the bands, summed over the whole zone with any other valleys, the conductivity mass is about 2.9 instead, so the polaron's mass counts as no value.", "Each band within 0.12 eV of an edge is calculated out to 0.4 Å⁻¹ from it, and interpolated smoothly between the calculated directions. The conductivity mass is from the carriers' mean squared speed in those bands, by Boltzmann's weights. Their kT is set to two fifths of the phonons' energy, so that a parabolic band's current would be carried at that energy.", "For the coupling and the range of masses, a band is taken as a parabola in each direction, which understates α and the polaron's mass where it flattens further out. Where it doesn't reach the phonons' energy, the parabola is fitted where it comes nearest to that, and is rough. In the coupling, a split-off band counts by its Boltzmann factor at 300 K, or is left out if it's over 0.04 eV away and flat in some direction. A polaron's mass is the conductivity mass times the factor that Feynman's whole solution gives for the ellipsoid that best fits its band."]}, "run_times": {"this_property": ["r²SCAN DFPT Γ-point phonons, permittivity and Born charges with their ground state (12 atoms, 72 k-points, further k-points of its own for the field's response): 22 s on 16 vCPUs (AMD EPYC).", "r²SCAN single point with band energies, 4 runs (12 atoms, 72 k-points): from 11 s (bands at 24 k-points) to 15 s (bands at 56 k-points) on 4 vCPUs (AMD EPYC), summing to 51 s.", "r²SCAN single point with band energies (12 atoms, 72 k-points, bands at 11 k-points): 9 s on 4 vCPUs (Intel Xeon).", "Together these used 9.9 vCPU-minutes."]}}